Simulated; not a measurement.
{"formula": "TlCa2PuBr8", "space_group": "P2/m", "property": "band gap", "method": {"name": "HSE06, without phonons or spin–orbit coupling", "program": "dft", "known_error": "We have no test on such magnets, and in our tests on four magnetic dioxides of actinides HSE06 missed the measured gap by 0.3 eV on average."}, "notes": ["Spin–orbit coupling, which is left out, splits a partly filled f shell, and may change this gap markedly.", "Coordinates of k are in the reciprocal axes of the conventional cell.", "The remaining notes are on the crystal's structure and ground state.", "A partly filled 5f shell has several states in r²SCAN, and a calculation can end in one that is up to 0.1 eV per atom above the lowest, with another gap and another ranking of the magnetic orders.", "r²SCAN puts the filled 5f levels of plutonium too high and the empty ones too low, so the real gap may be much wider than r²SCAN's, as it was by 1.5 to 2 eV in our tests of three dioxides.", "r²SCAN+rVV10 can choose the wrong magnetic order, or give one to a crystal that really has none."], "caution": "The crystal's structure or ground state is in some doubt; see the notes after the results.", "values": {"band_gap_eV": 2.65, "gap_type": "direct", "valence_top_at": "zone-boundary point k = (0.5, 0.5, 0)", "conduction_bottom_at": "zone-boundary point k = (0.5, 0.5, 0)", "least_direct_gap_eV": 2.65, "band_gap_with_spin_orbit_eV": null}, "structure": {"cell": {"a": 6.699, "b": 8.881, "c": 6.988, "beta": 90.41}, "sites": [["Tl", "1a", 0, 0, 0], ["Ca", "2l", 0.5, 0.2457, 0.5], ["Pu", "1b", 0, 0.5, 0], ["Br", "2m", 0.2614, 0, 0.6243], ["Br", "2n", 0.2551, 0.5, 0.6563], ["Br", "4o", 0.2616, 0.2785, 0.1559]], "relaxed_in": "r²SCAN+rVV10", "starting_structure": "a calculated one from the Alexandria database"}, "ground_state": {"method": "r²SCAN+rVV10", "program": "dft", "energy_above_hull_meV_per_atom": 67, "band_gap_eV": 0.94, "band_gap_with_spin_orbit_eV": 0.81, "magnetic_order": "ferromagnetic", "kind_of_order_is_decided_in_this_method": false}, "notes_on_the_results": {"notes": ["Both edges belong to the majority spin.", "The conduction bands are as low at the zone-boundary point k = (0.5, 0, 0), to within 0.01 eV.", "HSE06 with spin–orbit coupling isn't set up here for magnets. The change that the coupling makes in r²SCAN+rVV10 would leave a gap of 2.51 eV, but what it does to this partly filled shell there needn't hold in HSE06.", "The remaining notes are on the crystal's structure and ground state.", "The ground state's moments on plutonium are the spins alone, without the orbital moments that spin–orbit coupling brings. The real moments on plutonium, and their order, may be quite different, or they may vanish.", "The magnetic order is undecided, since the lowest states are too close to rank with confidence."]}, "run_times": {"this_property": ["HSE06 single point with band energies, 2 runs (12 atoms, 3×3×3 k-mesh, bands at 8 k-points, spin-polarised): 6.1 to 7.7 min each on 16 vCPUs (Intel Xeon).", "PBEsol+U single point, 2 runs (12 atoms, 8 k-points, spin-polarised): 21 to 38 s each on 4 vCPUs (Intel Xeon).", "PBEsol+U search for the lowest filling of the orbitals (12 atoms, 8 k-points, spin-polarised, light settings): 1.7 min on 4 vCPUs (Intel Xeon).", "Together these used 3.9 vCPU-hours."]}}